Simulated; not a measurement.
{"property": "XPS core-level shifts at a defect", "host": "β-Ga₂O₃", "formula": "Ga2O3", "space_group": "C2/m", "defect": "Be on a site of Ga", "symbol": "Be_Ga(-1)", "charge": -1, "series": ["Core-level shifts of the host's atoms around a guest on a site of Ga in β-Ga₂O₃"], "method": "Every value is calculated by DFT, and not measured, in the plane-wave PAW program VASP 6.6.1. The cell has 170 sites, on a lattice from r²SCAN in our DFT code, with one mean-value k-point, a cutoff of 410 eV, a finer grid for the density than usual and the PAW files Be_GW, Ga_d_GW and O. The start is the lowest state of this charge in an earlier search of many sites, shapes and spins, in r²SCAN and HSE06. Its relaxation is in the meta-GGA r²SCAN, as a closed shell. That state's bonds, charges and core levels are used to choose at most three atoms, within 5.5 Å of the defect. On that structure, r²SCAN, the screened hybrid HSE06 and the GGA PBEsol give each one's binding energy as the difference of two total energies (ΔSCF), without and with a whole core hole. Its electron leaves the cell, the valence electrons relax, and the atoms and the other core electrons are held. The hole has no spin, and there is no spin–orbit coupling. Such an energy holds a constant of the PAW file, so only its shift is given, from a reference in the same supercell. Our own code aligns each cell with the perfect one by its far atoms' core levels, and takes out the potential of a charged defect's images, as Kumagai and Oba's point charges (Phys. Rev. B 89, 195205) in the crystal's calculated static permittivity. Bader charges are from critic2, with the smooth valence density summed in the whole density's basins, so they can differ from all-electron ones. The warm-ups start from neutral atoms' density, which in a charged cell draws a harmless warning from VASP's mixer (BRMIX).", "definitions": "A positive shift is to a higher binding energy. It's that between two peaks of one sample, with one Fermi level, in the limit of few defects. A defect that moves the Fermi level also moves all the peaks together, which isn't counted. A charged defect's own potential is counted, with no screening by free carriers or by a nearby defect of the other sign. The initial-state part is from the Kohn–Sham core level in the ground state, and the screening part is the rest, which is negative where the electrons screen the hole better than at the reference. The final state is the one that an SCF with a closed shell reached, and there are no satellites, widths or intensities. Few atoms lie beside a dilute defect, so a shift doesn't show that its peak could be seen. A small v is a vacancy.", "lab_check": "This method missed its lab check, whose mark was a mean miss of 25%. On 36 shifts of a host's atom with one or two known bonds changed, r²SCAN's mean miss was 0.63 eV, or 56% of the measured shifts' mean size (59% in HSE06 and 52% in PBEsol). Of the 34 that were measured at 0.3 eV or more, it gave 33 the right sign and 1 almost no shift, but it gave the smaller shift of Si–H in silicon the wrong sign. All are lines of O, C, Si, Ge or As, so no metal's line was checked, and none was measured at a lone defect in a bulk crystal. They are of the same bond at a surface, at an interface or in a film, where its strain, screening and charge differ. Our shift was too large in 13 of the 14 where our defect was charged (mostly O–H), and too small in 15 of the 22 where it was neutral. On 6 shifts between two forms of a guest, mostly in heavily doped or implanted samples, r²SCAN's mean miss was 2.55 eV (89%), with every sign right. Most of that miss is from two shifts in SiO₂ between forms of opposite charge, which it made about 2.5 times too large.", "known_error": "In our tests in r²SCAN, a cell about twice as large moved 35 shifts at 16 charged defects by a mean 0.02 eV (1.5% of their mean size) and at most 0.08, and 12 shifts at 6 neutral ones by a mean 0.04 eV (6%) and at most 0.15, at a deep defect in silicon. A cutoff of 600 eV with harder PAW files for the light elements moved 20 shifts by a mean 0.01 eV (0.7%). Like atoms' core levels in the perfect cells differ by up to 0.04 eV, and mostly by under 0.01, so a shift of under 0.1 eV means little. Searching 61 defects again, with three times the random moves, found a lower state at 7 of their 183 stable charges (4%).", "notes": ["Be's own line isn't given, as this defect is the reference for Be's other forms in this crystal."], "lines": [{"line": "O 1s", "atom": "O4", "which": "the O whose bonds the defect changes most, or one of several such, which is on or near a site of its own, 1.7 Å from the nearest part of the defect", "neighbours_in_r²SCAN": "1 Be at 1.68 Å and 2 Ga at 1.92 Å", "Bader_charge_in_r²SCAN_e": -1.42, "against": "the line of O on the same kind of site in the perfect crystal", "shift_eV": {"r²SCAN": -0.94, "HSE06": -0.96, "PBEsol": -0.91}, "shift_from_the_mean_line_of_all_its_sites_eV": {"r²SCAN": -1.17, "HSE06": -1.19, "PBEsol": -1.13}, "agreement_between_methods": "The three methods agree on the sign. They span 0.05 eV, or 5% of their mean size.", "parts_in_r²SCAN_eV": {"initial_state": -1.05, "screening": 0.11}, "alignment_and_images_included_in_r²SCAN_eV": -0.35, "reference_sites_in_r²SCAN": [{"share": 0.33, "neighbours": "4 Ga at 1.87 to 2.08 Å", "Bader_charge_e": -1.31, "shift_from_the_mean_eV": 0.1}, {"share": 0.33, "neighbours": "3 Ga at 1.84 to 1.94 Å", "Bader_charge_e": -1.3, "shift_from_the_mean_eV": 0.12}, {"is_this_atom's": true, "share": 0.33, "neighbours": "3 Ga at 1.84 to 1.94 Å", "Bader_charge_e": -1.3, "shift_from_the_mean_eV": -0.22}]}, {"line": "Ga 2p", "atom": "Ga6", "which": "of the Ga at and around the defect, the one with the largest initial-state shift, which is on or near a site of its own, 2.9 Å from the nearest part of the defect", "neighbours_in_r²SCAN": "4 O at 1.83 to 1.87 Å", "Bader_charge_in_r²SCAN_e": 1.91, "against": "the line of Ga on the same kind of site in the perfect crystal", "shift_eV": {"r²SCAN": -0.41, "HSE06": -0.42, "PBEsol": -0.4}, "shift_from_the_mean_line_of_all_its_sites_eV": {"r²SCAN": -0.37, "HSE06": -0.38, "PBEsol": -0.33}, "agreement_between_methods": "The three methods agree on the sign. They span 0.02 eV, or 5% of their mean size.", "parts_in_r²SCAN_eV": {"initial_state": -0.43, "screening": 0.02}, "alignment_and_images_included_in_r²SCAN_eV": -0.34, "reference_sites_in_r²SCAN": [{"is_this_atom's": true, "share": 0.5, "neighbours": "4 O at 1.84 to 1.87 Å", "Bader_charge_e": 1.91, "shift_from_the_mean_eV": 0.04}, {"share": 0.5, "neighbours": "6 O at 1.94 to 2.08 Å", "Bader_charge_e": 2.0, "shift_from_the_mean_eV": -0.04}]}], "structure_in_r²SCAN": {"shape": "One Be lies on a 4-fold site of Ga, with 4 O at 1.65 to 1.83 Å. The site of Ga that holds Be is of kind 1 of 2, which has 4 O at 1.84 to 1.87 Å in the perfect crystal.", "largest_force_eV_per_Å": 0.02, "triplet_above_the_closed_shell_at_this_structure_and_k_point_eV": 3.54, "nearest_and_most_shifted_atoms": {"columns": "atom, x, y and z (Å from the defect's middle), Bader charge (e), and initial-state shift (eV; Ga 2p and O 1s) from its own site in the perfect crystal, or for one of the defect's own atoms from its reference", "rows": ["Be1 0.000 0.000 0.000 +1.74 –", "O2 0.867 -1.369 0.288 -1.40 -0.97", "O3 0.870 1.368 0.291 -1.40 -0.97", "O4 -0.480 0.001 -1.608 -1.42 -1.05", "O5 -1.341 -0.002 1.246 -1.39 -1.01", "Ga6 -0.057 -2.924 0.027 +1.91 -0.43", "Ga7 -0.048 2.924 0.027 +1.90 -0.43", "Ga8 -0.207 -1.469 -2.809 +1.98 -0.36", "Ga9 -0.208 1.471 -2.811 +1.98 -0.36", "Ga10 2.754 -1.489 0.619 +1.99 -0.33", "Ga11 2.756 1.489 0.625 +1.99 -0.33", "Ga12 -3.208 -0.003 0.594 +1.99 -0.39", "O13 3.240 0.000 -0.534 -1.29 -0.37", "O14 2.665 0.000 2.043 -1.30 -0.30", "O15 -2.967 1.540 -0.548 -1.30 -0.35", "O16 -2.973 -1.544 -0.548 -1.30 -0.36", "Ga17 -1.545 1.486 2.649 +1.99 -0.40", "Ga18 -1.551 -1.494 2.650 +1.99 -0.41"]}, "primitive_cell_Å": ["0.0000 3.0398 0.0000", "-1.3888 0.0000 5.6410", "6.1283 -1.5199 0.0022"], "supercell_matrix": [[-2, -2, -1], [-4, 1, 0], [1, -1, -2]], "nearest_image_Å": 12.6}, "run_times": ["r²SCAN relaxation in VASP, with core levels and a triplet's single point (170 atoms): 2,026 s on 16 vCPUs (AMD EPYC).", "r²SCAN relaxation of the perfect cell in VASP, with core levels (170 atoms): 1,010 s on 16 vCPUs (AMD EPYC).", "r²SCAN single point in VASP, and its Bader charges in critic2, 2 runs (170 atoms): 614 to 708 s each on 16 vCPUs (AMD EPYC).", "r²SCAN single points without a core hole and with each, in VASP, from a semilocal warm-up, 3 runs (170 atoms): 1,488 to 2,180 s each on 16 vCPUs (AMD EPYC).", "HSE06 single point without a core hole, in VASP, from a semilocal warm-up, 2 runs (170 atoms): 2,408 to 2,728 s each on 16 vCPUs (AMD EPYC).", "HSE06 single point with a core hole, in VASP, from a semilocal warm-up, 7 runs (170 atoms): 2,048 to 2,954 s each on 16 vCPUs (AMD EPYC, Intel Xeon).", "PBEsol single points without a core hole and with each, in VASP, from a semilocal warm-up, 3 runs (170 atoms): 679 to 1,129 s each on 16 vCPUs (AMD EPYC).", "PBEsol single point without a core hole, in VASP, from a semilocal warm-up (170 atoms): 371 s on 16 vCPUs (AMD EPYC)."]}